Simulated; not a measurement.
{"formula": "K2Mg(SO4)2·2H2O", "space_group": "P-1", "property": "electric field gradients and quadrupole couplings", "method": {"name": "r²SCAN", "program": "dft", "known_error": "In our tests on 74 crystals, 83 quadrupole couplings of various elements lay typically 10% from the measured ones, and within 25% four times in five, though small ones can be far off."}, "notes": ["The gradients are for atoms at rest. Vzz is the tensor's principal value of largest size. A coupling is the size of eQVzz/h, for the isotope's tabulated quadrupole moment Q (Stone, IAEA, INDC(NDS)-0833, 2021). A site's number counts its element's sites in the structure's order.", "Our tests had no ²H. Where water or a CH₃, NH₃ or NH₄ group turns, a measured coupling is an average, and can be far smaller.", "The remaining notes are on the crystal's structure and ground state.", "The gap in r²SCAN is typically 20 to 30% too narrow, by our tests."], "structure": {"cell": {"a": 5.414, "b": 6.414, "c": 7.433, "alpha": 112.66, "beta": 93.9, "gamma": 110.63}, "sites": [["K", "2i", 0.3475, 0.7143, 0.2508], ["Mg", "1a", 0, 0, 0], ["H", "2i", 0.0823, 0.1503, 0.7051], ["H", "2i", 0.0841, 0.142, 0.3897], ["S", "2i", 0.3293, 0.6604, 0.7683], ["O", "2i", 0.0335, 0.9872, 0.2693], ["O", "2i", 0.1316, 0.7112, 0.8912], ["O", "2i", 0.2211, 0.3868, 0.6464], ["O", "2i", 0.3665, 0.787, 0.6401], ["O", "2i", 0.4096, 0.2624, 0.0921]], "relaxed_in": "r²SCAN", "starting_structure": "a calculated one from the Open Quantum Materials Database"}, "values": {"sites": {"K": {"Vzz_1e21_V_per_m2": -1.6, "asymmetry": 0.11, "isotope": "39K", "quadrupole_coupling_size_MHz": 2.34, "highest_NQR_line_MHz": 1.17}, "Mg": {"Vzz_1e21_V_per_m2": -1.31, "asymmetry": 0.74, "Vzz_axis": "towards a neighbouring O", "isotope": "25Mg", "quadrupole_coupling_size_MHz": 6.31, "highest_NQR_line_MHz": 1.74}, "H1": {"Vzz_1e21_V_per_m2": 3.26, "asymmetry": 0.14, "isotope": "2H", "quadrupole_coupling_size_MHz": 0.225, "highest_NQR_line_MHz": 0.176}, "H2": {"Vzz_1e21_V_per_m2": 3.57, "asymmetry": 0.15, "isotope": "2H", "quadrupole_coupling_size_MHz": 0.247, "highest_NQR_line_MHz": 0.195}, "S": {"Vzz_1e21_V_per_m2": -1.7, "asymmetry": 0.01, "isotope": "33S", "quadrupole_coupling_size_MHz": 2.86, "highest_NQR_line_MHz": 1.43}, "O1": {"Vzz_1e21_V_per_m2": -14.3, "asymmetry": 0.75, "isotope": "17O", "quadrupole_coupling_size_MHz": 8.83, "highest_NQR_line_MHz": 2.43}, "O2": {"Vzz_1e21_V_per_m2": 14.2, "asymmetry": 0.06, "isotope": "17O", "quadrupole_coupling_size_MHz": 8.76, "highest_NQR_line_MHz": 2.63}, "O3": {"Vzz_1e21_V_per_m2": 14.1, "asymmetry": 0.12, "isotope": "17O", "quadrupole_coupling_size_MHz": 8.73, "highest_NQR_line_MHz": 2.61}, "O4": {"Vzz_1e21_V_per_m2": 13.2, "asymmetry": 0.06, "isotope": "17O", "quadrupole_coupling_size_MHz": 8.2, "highest_NQR_line_MHz": 2.46}, "O5": {"Vzz_1e21_V_per_m2": 14.2, "asymmetry": 0.06, "isotope": "17O", "quadrupole_coupling_size_MHz": 8.77, "highest_NQR_line_MHz": 2.63}}}, "ground_state": {"method": "r²SCAN", "program": "dft", "energy_above_hull_meV_per_atom": 6, "magnetic_order": "none"}, "run_times": {"this_property": ["r²SCAN single point with electric field gradients (19 atoms, 210 k-points): 11 s on 16 vCPUs (Intel Xeon)."]}}